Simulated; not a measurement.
{"formula": "FeF2", "space_group": "Pbcn", "property": "electronic permittivity and Born charges", "method": {"name": "HSE06 perturbation theory, with the ions held, on the structure from r²SCAN+U (U = 2.5 eV on Fe), in its magnetic order", "program": "dft", "known_error": "In our tests of HSE06 on 15 magnetic insulators, beside four in which it gave no value or didn't finish, the electronic permittivity was typically 6% from the measured one, and no crystal's mean error was much over 10%, except in two compounds of Eu, whose values were 20 and 51% too high."}, "notes": ["The indices and the reflectance, at normal incidence, hold well below the gap and above the vibrations, and the polarisability is by Clausius and Mossotti's relation. A single permittivity is a mean over directions, and the single index and the reflectance follow from the mean electronic permittivity. The principal indices are listed lowest first, and the birefringence is their spread.", "Tensors have x along a and y in the plane of a and b, and a Born tensor is that of the atom at its site's listed position, with a row for each direction of the field.", "The remaining notes are on the crystal's structure and ground state.", "In our tests on five chlorides and bromides, the gap in r²SCAN with a U was up to 1.5 eV too narrow. We have tested no fluoride, whose gap may be several eV too narrow.", "r²SCAN+U can choose the wrong magnetic order, or give one to a crystal that really has none."], "caution": "Some of these results are doubtful; see the notes after them.", "values": {"electronic_permittivity": 2.41, "refractive_index": 1.55, "principal_refractive_indices": [1.545, 1.552, 1.56], "birefringence": 0.015, "reflectance_below_the_gap": 0.047, "electronic_polarisability_Å3_per_formula_unit": 2.8, "electronic_permittivity_tensor": [[2.39, 0, 0], [0, 2.41, 0], [0, 0, 2.43]], "born_charges_e": [{"site": "Fe", "mean": 2.36, "tensor": [[2.35, 0, -0.19], [0, 2.33, 0], [-0.2, 0, 2.4]]}, {"site": "F", "mean": -1.18, "tensor": [[-1.18, -0.36, -0.32], [-0.39, -1.17, 0.02], [-0.31, -0.08, -1.2]]}]}, "measured": ["Measured on FeF2 (tetragonal, P42/mnm): refractive index 1.514 (single crystal, at 589 nm, in the basal plane, 298 K).", "Measured on FeF2 (P42/mnm): refractive index 1.518 (at 589 nm, in the basal plane).", "Measured on FeF2 (tetragonal, P42/mnm): refractive index 1.524 (single crystal, at 589 nm, along c, 298 K)."], "structure": {"cell": {"a": 4.819, "b": 5.621, "c": 5.411}, "sites": [["Fe", "4c", 0, 0.1556, 0.25], ["F", "8d", 0.2281, 0.1189, 0.5836]], "relaxed_in": "r²SCAN+U (U = 2.5 eV on Fe)", "starting_structure": "a calculated one from the Alexandria database"}, "ground_state": {"method": "r²SCAN+U", "program": "dft", "energy_above_hull_meV_per_atom": 24, "magnetic_order": "antiferromagnetic"}, "notes_on_the_results": {"notes": ["The structure's stability wasn't tested in HSE06. In r²SCAN+U a vibration at Γ is imaginary, at 319i cm⁻¹.", "The remaining notes are on the crystal's structure and ground state.", "The crystal lies 24 meV per atom above another structure of this formula, a measured one (COD 9007536) in space group P4_2/mnm."]}, "run_times": {"this_property": ["HSE06 single point (12 atoms, 36 k-points, spin-polarised): 76 s on 16 vCPUs (Intel Xeon).", "HSE06 DFPT permittivity and Born charges with their ground state (12 atoms, 36 k-points, spin-polarised): 20 min on 16 vCPUs (Intel Xeon).", "Together these used 5.7 vCPU-hours."]}}